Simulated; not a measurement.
{"formula": "Ca5Co2Sc2O12", "space_group": "C2", "property": "magnetic ordering temperature, exchange couplings and magnons", "method": {"name": "r²SCAN+U (U = 2.3 eV on Co) fit to collinear orders' energies, with a classical Monte Carlo", "program": "The DFT code and UppASD 6.0.2", "known_error": "On oxides and fluorides with a U it was mostly too low, and came within a quarter of the measured ordering temperature for 7 of 9 in our first test but only 1 of 11 in a second, where it gave 0.1 to 2 times the measured one, and it was far too high for a ferromagnetic iodide."}, "notes": ["These values belong to the calculated collinear order, which may well not be the real one, and another order would have others.", "The couplings are from the energies of collinear orders, with the relaxed crystal held. 21 runs were made, in cells of up to 42 atoms. The k-meshes have 18 to 36 points.", "The model leaves out anisotropy, which can hold a collinear order against a small gain.", "The Curie–Weiss temperature is much rougher than an ordering temperature, and can have the wrong sign where couplings compete.", "A coupling's neighbours are the number of such pairs that an atom of its first site has, on average.", "With the same couplings, quantum spins S would have mean-field and Curie–Weiss temperatures (S + 1)/S times as large as these classical ones.", "With a U the couplings and magnons may still be too strong. Classical spins order too low, which can hide that in the temperature.", "The remaining notes are on the crystal's structure and ground state.", "In our tests on oxides, the gap in r²SCAN with a U missed measured ones by 0.5 eV on average, and was about as often too wide as too narrow.", "r²SCAN+U can choose the wrong magnetic order, or give one to a crystal that really has none."], "caution": "Some of these results are doubtful; see the notes after them.", "structure": {"cell": {"a": 8.918, "b": 9.093, "c": 6.33, "beta": 94.89}, "sites": [["Ca", "2a", 0, 0, 0], ["Ca", "4c", 0.1827, 0.5441, 0.6266], ["Ca", "4c", 0.1896, 0.6835, 0.1394], ["Co", "4c", 0.25, 0.8627, 0.7543], ["Sc", "2a", 0, 0.362, 0], ["Sc", "2b", 0, 0.874, 0.5], ["O", "4c", 0.0646, 0.7667, 0.7968], ["O", "4c", 0.0712, 0.4726, 0.2812], ["O", "4c", 0.1334, 0.0262, 0.6765], ["O", "4c", 0.1393, 0.197, 0.1443], ["O", "4c", 0.2144, 0.8008, 0.4672], ["O", "4c", 0.2251, 0.428, 0.9559]], "relaxed_in": "r²SCAN+U (U = 2.3 eV on Co)", "starting_structure": "a calculated one from the Materials Project"}, "values": {"neel_temperature_K": null, "mean_field_temperature_K": null, "curie_weiss_temperature_K": -2.2, "model_keeps_the_order": false, "magnon_bandwidth_meV": null, "mean_spins_with_what_they_induce_μB": {"Co": 1.0}, "chief_couplings": [{"pair": "Co–Co", "distance_Å": 5.22, "neighbours": 1, "spins": "opposed", "J_meV": 0.11}, {"pair": "Co–Co", "distance_Å": 5.27, "neighbours": 1, "spins": "opposed", "J_meV": -0.25}, {"pair": "Co–Co", "distance_Å": 5.51, "neighbours": 2, "spins": "opposed", "J_meV": -0.01}, {"pair": "Co–Co", "distance_Å": 5.57, "neighbours": 2, "spins": "opposed", "J_meV": -0.03}, {"pair": "Co–Co", "distance_Å": 5.65, "neighbours": 1, "spins": "opposed", "J_meV": -0.16}, {"pair": "Co–Co", "distance_Å": 5.72, "neighbours": 1, "spins": "opposed", "J_meV": -0.03}, {"pair": "Co–Co", "distance_Å": 6.33, "neighbours": 2, "spins": "parallel", "J_meV": 0.05}, {"pair": "Co–Co", "distance_Å": 6.37, "neighbours": 2, "spins": "parallel", "J_meV": -0.19}, {"pair": "Co–Co", "distance_Å": 6.37, "neighbours": 2, "spins": "parallel", "J_meV": 0.06}, {"pair": "Co–Co", "distance_Å": 8.71, "neighbours": 2, "spins": "parallel", "J_meV": 0.0}, {"pair": "Co–Co", "distance_Å": 8.92, "neighbours": 2, "spins": "parallel", "J_meV": 0.0}]}, "ground_state": {"method": "r²SCAN+U", "program": "dft", "energy_above_hull_meV_per_atom": 71, "magnetic_order": "antiferromagnetic", "kind_of_order_is_decided_in_this_method": false}, "notes_on_the_results": {"notes": ["They are fitted to E = −Σ J e·e over pairs of unit vectors, so a positive J favours parallel spins. There are 12 couplings, out to 8.9 Å, which take in those of longer bonds. Of the couplings, 1 is too small to tell from none, and taken as none. The fit misses the energies by 0.00 meV per spin, where those energies span 0.61 meV per spin. One of the orders lies 0.18 meV per spin below the calculated order.", "All of one atom's couplings add up to: Co +0.24 meV. In such a sum each counts as positive where it favours this order. In the model, parallel spins lie 0.41 meV per spin above this order, with the structure held.", "Cooled in UppASD, the model ends in a spiral or canted state, 0.28 meV per spin below this order. That gain is 70.1% of the cooled state's energy. In that state the Co–Co pairs at 5.22 Å that are opposed in this order have a mean cosine of +0.67, and the Co–Co pairs at 6.37 Å that are parallel in this order have a mean cosine of +0.02.", "In a classical Monte Carlo (UppASD) the cooled state orders at 1.7 K, against 3.1 K in mean field. Since that state isn't the collinear order that was calculated, neither of its temperatures is given as a value.", "The remaining notes are on the crystal's structure and ground state.", "The magnetic order is undecided, since the lowest states are too close to rank with confidence.", "The gap depends on the order: in r²SCAN+U and on the same k-points, another state, with a net moment of 2.0 μB per formula unit, has a gap that is 0.09 eV narrower."]}, "run_times": {"this_property": ["r²SCAN+U single point, 20 runs (spin-polarised): from 16 s (21 atoms, 36 k-points) to 67 s (42 atoms, 24 k-points) on 16 vCPUs (AMD EPYC), summing to 15 min.", "r²SCAN+U single point (21 atoms, 36 k-points, spin-polarised): 33 s on 4 vCPUs (AMD EPYC).", "UppASD, classical Heisenberg Monte Carlo temperature scan with the model's ground state (2 spins and 18 couplings per cell, supercells of some thousands of spins): 42 s on 16 vCPUs (AMD EPYC).", "Together these used 4.1 vCPU-hours."]}}